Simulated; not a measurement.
{"property": "core-level binding energies and their shifts (XPS)", "surface": "bare Ta(110)", "species": "SiH4 (silane), after a reaction on the surface. It is split into SiH (bonded to the surface's Ta) and 3 × H (bonded to the surface's Ta). Within the adsorbate 3 Si–H bonds opened.", "structure_from": "r²SCAN+rVV10 in our DFT code relaxed it, after a search with a learned potential. That search was for the whole adsorbate and met this product on the way, so other products may lie lower, and the barrier to it wasn't calculated. In that functional it lies at -4.67 eV from the clean slab and the free adsorbate.", "series": ["Core levels of the products of the adsorption of the hydrides of Si, P, S and Cl on bare Ta(110), changing the element", "Core levels of the products of the adsorption of the chlorosilanes on bare Ta(110), changing the number of Cl", "Core levels of the products of the adsorption of the dimethylaminosilanes on bare Ta(110), changing the number of amino groups", "Core levels of the products of the adsorption of the compounds SiX4 on bare Ta(110), changing the ligands", "Core levels of the products of the adsorption of the compounds MH4 on bare Ta(110), changing the central atom M", "Core levels of the products of the adsorption of SiH4 on the close-packed faces of bare metals, changing the metal"], "slab": "The slab was cut from the bulk crystal, with 4 atomic layers. The lowest 2 are held at the bulk's places. Here its cell has 64 Ta, Si and 4 H in all, on 1.23 nm², which makes 0.81 of the added species per nm².", "definition": "A binding energy is the energy that takes one electron out of that atom's core shell, with the other electrons relaxed and the nuclei held, as in the main line of an X-ray photoelectron spectrum (XPS). It counts from the Fermi level. For a shift from a gas, the clean face's work function is added. A shift is this line less the other, so that a positive one is a higher binding energy. Its initial-state part is the change in the depth of the shell's Kohn–Sham level without a hole, and its final-state part is the rest, which is negative where the hole is better screened. Satellites, multiplets and vibrations are left out.", "method": "Plane-wave PAW DFT in VASP 6.6.1, in r²SCAN, RPBE and PBEsol, all on that one structure, with a cutoff of 450 eV, real-space projectors, Gaussian smearing of 0.15 eV, a shifted 3×3 mesh, and the Coulomb kernel cut off across the vacuum. The PAW files are Ta_pv, Si_GW and H. Each energy is the difference of two self-consistent total energies, with and without the hole (ΔSCF). The hole is spherical and has no spin, and the rest of the core is frozen. The runs have no spin. The electron goes to the Fermi level. Our own classical correction, for a charge and its mirror image with the calculated dipole, takes out the repulsion of the hole's periodic images. Charges are Bader's, from critic2, and count the hole's own. They're only a rough guide to a shift, since a hole makes its atom's basin swell, and the border between two atoms of one element moves easily. So a species' gain of Bader electrons overstates what the hole draws from the slab, most of all where its atom is bonded to the surface. A bond here is a distance within about 0.4 Å of the sum of two covalent radii. For H that is 0.3 Å, so a line's fragment may be named without an H that bridges to the surface.", "scale": "The calculation gives only differences, so each functional is made to match one measured line of each element, which no shift depends on: Si 2p3/2 at 107.1 eV in SiH4 gas (our estimate from the 107.3 eV that Ozaki et al., 2016 give for Si 2p, which we take for the doublet's centre); Ta 4f7/2 at 21.6 eV from the Fermi level in tantalum (as given by the X-Ray Data Booklet).", "known_errors": "Our lab check was on faces of metals, clean and with atoms or small molecules. r²SCAN missed 19 measured shifts of the substrate's own top atoms by 0.07 eV on average, or 20% of their mean size (RPBE by 0.06 eV and PBEsol by 0.06 eV), and by 0.1 at most, and had the right sign in 15 of the 15 of 0.2 eV or more. It missed 34 binding energies by 0.20 eV on average, or 0.05% (RPBE by 0.26 eV and PBEsol by 0.27 eV), and by 0.7 at most. In a change of those from one species or surface to another it missed by 0.29 eV, or 23% of the changes' mean size. That met our own marks. It had no case like this one, with such a species on this sort of substrate, so these values' errors may be larger. On the molecules by which we chose the PAW files, r²SCAN's shifts differed on average from those of all-electron PySCF, whose whole core relaxes, by 0.18 eV for Si (7%; 6 molecules; 0.11 eV in the final-state part alone) and 0.19 eV for Ta (6%; 3 molecules; 0.07 eV in the final-state part alone). In tests on Al, Cu or Ru, a line moved by 0.02 eV on average and 0.07 at most with the holes twice as far apart, at the same coverage (6 holes, in PBEsol); by 0.01 eV on average and 0.02 at most with a finer k-mesh (6 holes, in PBEsol); by 0.04 eV on average and 0.14 at most with a cutoff of 600 eV and exact projectors (6 holes, in r²SCAN). At the top of a tall species the holes' distance moved one by 0.11 eV. No thicker slab of a metal was tested. No shift of a surface species from a free molecule was checked against measurements, and such a one also has the error of the face's vacuum level. The lines are for this coverage, and include the field of the species in the other cells. In three PBEsol tests outside metals, a quarter of the coverage moved a line by 0.14 to 0.37 eV, or 14 to 27% of the species' change to the vacuum level. A line also depends on its structure: bonds 0.02 Å shorter moved one molecule's Hf 4f by 0.22 eV.", "substrate": {"about": "Its own lines are of a hole in a supercell of 64 atoms of the bulk crystal, at the slab's calculated lattice. The scales' crystals have lattices of their own, so even a pure metal's line can differ a little from the one that sets its scale.", "binding_energy_eV": {"Ta 4f7/2": {"r²SCAN": 21.57, "RPBE": 21.57, "PBEsol": 21.57}}, "clean_face's_work_function_eV": {"r²SCAN": 4.89, "RPBE": 4.66, "PBEsol": 4.88}, "work_function_with_the_species_in_r²SCAN_eV": 4.81}, "lines": [{"line": "Si 2p3/2", "atom": "Si1", "which_is": "Si in SiH, bonded to H, and to 4 Ta of the surface", "atoms_like_it_with_itself": 1, "bond_lengths_ang": {"H": [1.49], "surface Ta": [2.53, 2.53, 2.66, 3.06]}, "height_over_the_clean_face's_outermost_heavy_atom_ang": 1.8, "binding_energy_eV": {"r²SCAN": 98.22, "RPBE": 98.36, "PBEsol": 98.49}, "shifts": [{"from": "free SiH4's Si bonded to 4 H", "eV": {"r²SCAN": -3.99, "RPBE": -4.08, "PBEsol": -3.73}, "initial-state_part_in_r²SCAN_eV": 0.18, "final-state_part_in_r²SCAN_eV": -4.17}], "in_r²SCAN": {"bader_charge_without_and_with_the_hole_e": [0.01, -0.58], "species'_gain_of_bader_electrons_with_the_hole": 1.24, "correction_for_the_hole's_images_already_included_eV": 0.0}}, {"line": "Ta 4f7/2", "atom": "Ta2", "which_is": "surface Ta bonded to 2 H and 10 Ta, and to Si of the species", "atoms_like_it_with_itself": 1, "bond_lengths_ang": {"H": [2.06, 2.06], "Ta": "2.85 to 3.40", "species Si": [3.06]}, "height_over_the_clean_face's_outermost_heavy_atom_ang": 0.1, "binding_energy_eV": {"r²SCAN": 22.35, "RPBE": 22.29, "PBEsol": 22.28}, "shifts": [{"from": "the substrate's own line", "eV": {"r²SCAN": 0.78, "RPBE": 0.73, "PBEsol": 0.71}, "initial-state_part_in_r²SCAN_eV": 0.88, "final-state_part_in_r²SCAN_eV": -0.1}], "in_r²SCAN": {"bader_charge_without_and_with_the_hole_e": [0.42, -0.27], "correction_for_the_hole's_images_already_included_eV": 0.0}}, {"line": "Ta 4f7/2", "atom": "Ta3", "which_is": "surface Ta bonded to H and 10 Ta", "atoms_like_it_with_itself": 4, "bond_lengths_ang": {"H": [1.99], "Ta": "2.78 to 3.30"}, "height_over_the_clean_face's_outermost_heavy_atom_ang": 0.0, "binding_energy_eV": {"r²SCAN": 21.89, "RPBE": 21.86, "PBEsol": 21.86}, "shifts": [{"from": "the substrate's own line", "eV": {"r²SCAN": 0.32, "RPBE": 0.3, "PBEsol": 0.3}, "initial-state_part_in_r²SCAN_eV": 0.41, "final-state_part_in_r²SCAN_eV": -0.09}], "in_r²SCAN": {"bader_charge_without_and_with_the_hole_e": [0.05, -0.65], "range_of_the_like_atoms'_initial-state_shifts_from_this_one_eV": [0.0, 0.09], "correction_for_the_hole's_images_already_included_eV": 0.0}}, {"line": "Ta 4f7/2", "atom": "Ta4", "which_is": "surface Ta bonded to H and 10 Ta, and to Si of the species", "atoms_like_it_with_itself": 3, "bond_lengths_ang": {"H": [2.01], "Ta": "2.75 to 3.56", "species Si": [2.53]}, "height_over_the_clean_face's_outermost_heavy_atom_ang": 0.0, "binding_energy_eV": {"r²SCAN": 21.81, "RPBE": 21.8, "PBEsol": 21.79}, "shifts": [{"from": "the substrate's own line", "eV": {"r²SCAN": 0.24, "RPBE": 0.23, "PBEsol": 0.22}, "initial-state_part_in_r²SCAN_eV": 0.23, "final-state_part_in_r²SCAN_eV": 0.01}], "in_r²SCAN": {"bader_charge_without_and_with_the_hole_e": [0.26, -0.52], "range_of_the_like_atoms'_initial-state_shifts_from_this_one_eV": [0.0, 0.29], "correction_for_the_hole's_images_already_included_eV": 0.0}}], "agreement_of_the_functionals": {"shifts_whose_sign_they_agree_on": 4, "shifts_whose_sign_they_disagree_on": 0, "their_mean_span": "0.12 eV, or 9% of the shifts' mean size"}, "clean_face's_top_atoms'_binding_energies_in_r²SCAN_eV": ["Ta bonded to 10 Ta, 0.0 Å deep: 21.91", "Ta bonded to 14 Ta, 2.2 Å deep: 21.58"], "structure": {"about": "In Å, with z along the outward normal. The atoms with lines are numbered, and the rest of the species and the slab's nearest atoms follow.", "cell_ang": [[11.41, 0.0, 0.0], [-3.803, 10.757, 0.0], [0.0, 0.0, 21.0]], "atoms": ["Si1 0.00 0.00 0.00", "Ta2 -2.10 1.49 -1.65", "Ta3 -0.31 4.26 -1.80", "Ta4 -1.31 -1.25 -1.76", "H -0.18 0.13 1.48", "H -0.67 2.63 -0.71", "H -2.70 -0.25 -0.71", "Ta 0.74 1.66 -1.76", "Ta 1.66 -1.17 -1.72", "Ta -2.18 -2.49 -4.06", "Ta -1.24 2.88 -4.03", "Ta 0.68 5.58 -4.05", "Ta -1.18 6.91 -1.75", "Ta -4.12 -1.12 -1.80", "Ta -0.24 -3.88 -1.79", "Ta -3.17 4.24 -1.80", "Ta -0.27 0.19 -4.00", "Ta -3.13 0.21 -4.03", "Ta 2.59 4.21 -1.80", "Ta -5.06 1.57 -1.80", "Ta -3.11 -3.84 -1.80", "Ta -2.17 5.57 -4.03", "Ta 0.69 -2.50 -4.03", "Ta 1.63 2.88 -4.06", "Ta 1.68 6.88 -1.82", "Ta -4.08 2.89 -4.03"]}, "run_times": ["the ground state of a slab in VASP, in PBEsol and then RPBE and then r²SCAN (69 atoms): 2,010 s on 16 vCPUs (AMD EPYC).", "a core hole of a slab in VASP, in PBEsol and then RPBE and then r²SCAN, 4 runs (69 atoms): 1,754 to 3,251 s each on 16 vCPUs (AMD EPYC, Intel Xeon)."]}